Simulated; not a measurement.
{"formula": "Y2Zr8O19", "space_group": "P-4m2", "property": "point defect", "of": {"defect": "Zr vacancy", "site": ["Zr", "2g", 0, 0.5, 0.6555]}, "method": {"name": "r²SCAN supercell at one k-point, searched from several starting structures in PBEsol, corrected for its size, and set against HSE06's band edges", "program": "VASP 6.6.1, with our DFT code for the band edges and the permittivity, and pydefect 0.10.1 for the correction"}, "notes": ["Only the nearest neighbours are listed, so longer bonds may be left out.", "The remaining notes are on the crystal's structure and ground state.", "The gap in r²SCAN is typically 20 to 30% too narrow, by our tests."], "caution": "Some of these results are doubtful; see the notes after them.", "values": {"stable_charges": null, "transition_levels": null, "formation_energy_with_fermi_level_at_valence_band_top_eV": null, "formation_energy_with_fermi_level_in_mid_gap_eV": null}, "structure": {"cell": {"a": 3.623, "c": 26.03}, "sites": [["Y", "2g", 0, 0.5, 0.4415], ["Zr", "2g", 0, 0.5, 0.0488], ["Zr", "2g", 0, 0.5, 0.2454], ["Zr", "2g", 0, 0.5, 0.6555], ["Zr", "2g", 0, 0.5, 0.8532], ["O", "1a", 0, 0, 0], ["O", "1b", 0.5, 0.5, 0], ["O", "1c", 0.5, 0.5, 0.5], ["O", "2e", 0, 0, 0.1017], ["O", "2e", 0, 0, 0.2028], ["O", "2e", 0, 0, 0.3031], ["O", "2e", 0, 0, 0.4022], ["O", "2f", 0.5, 0.5, 0.0942], ["O", "2f", 0.5, 0.5, 0.1898], ["O", "2f", 0.5, 0.5, 0.287], ["O", "2f", 0.5, 0.5, 0.3855]], "relaxed_in": "r²SCAN", "starting_structure": "a calculated one from the Alexandria database"}, "ground_state": {"method": "r²SCAN", "program": "our DFT code", "energy_above_hull_meV_per_atom": 103, "magnetic_order": "none"}, "notes_on_the_results": {"notes": ["By its imaginary polar vibration the perfect crystal would distort at 0 K, and these numbers are for the undistorted form.", "Charges from +2 to −4 were calculated, in a supercell of 232 atoms whose images lie 10.2 Å apart. There, at one mean-value k-point, away from Γ, VASP relaxed 53 defect structures with PBEsol, and then, with r²SCAN, the best at each charge that the defect held. A relaxation stops, often at its first step in the second functional, once it is predicted to gain under 4 meV more in the first or 8 meV in the second, and that gain is counted. One that runs out of steps may have up to 50 meV left. The size correction (after Kumagai and Oba) uses a static permittivity taken as 22 to 49 by axis. In our DFT code's perturbation theory with r²SCAN a polar vibration is imaginary, at 54i cm⁻¹, so the crystal has no static permittivity of its own, and that vibration is taken as real and very soft. Of two sites it is on the one that is lowest at a charge of −4, by 0.25 eV in PBEsol. Its other charges were started only there, and on another site its levels may differ. Of the four sites that Zr has, only three were calculated.", "The band edges are HSE06's, by our DFT code, 3.7 eV apart. Aligned by the mean electrostatic potential, HSE06's valence-band top lies 0.71 eV below r²SCAN's, and its conduction-band bottom 0.27 eV above r²SCAN's, whose gap is 2.69 eV with the supercell's settings. Unless it is said below, a deep level stays put while those edges move, so its depth changes by that edge's shift.", "The defect's levels aren't settled, since at a charge of −1 a run didn't finish or didn't settle.", "The study goes on without counting those runs of the defect, so none of the numbers below is settled. Started from the distortion around one of the defect's states, the perfect supercell falls by 2.25 eV in PBEsol, and each state's energy may hold a gain of that kind. As the Fermi level rises through the gap, the defect's charge goes from +2 to +1, then −4. (+2/+1) lies 0.60 eV above the valence-band top and 3.08 eV below the conduction-band bottom. (+1/−4) lies 1.32 eV above the valence-band top and 2.36 eV below the conduction-band bottom. It takes more than one electron at once (negative U), and there the charge 0 lies 0.05 eV higher, −1 lies 0.27 eV higher, −2 lies 0.74 eV higher and −3 lies 0.62 eV higher with its hole self-trapped (and its self-interaction taken out).", "At a charge of −4, its 8 nearest O (at first 2.10 to 2.35 Å away) move by 0.1 to 0.4 Å outwards. At a charge of +1, with one unpaired electron and 84% of the atoms' spin on three O, one O atom nearby moves 2.4 Å, into the empty site, and then has 2 O at 1.34 to 1.38 Å. At a charge of +2, one O atom nearby moves 2.4 Å, into the empty site, and then has 2 O at 1.36 Å.", "Formation energy, not settled: 0.84 eV with the Fermi level in mid-gap (1.01 eV at the valence-band top and −6.52 eV at the conduction-band bottom), under the conditions of growth that favour the defect most, with a chemical potential, counted from the element at 0 K, of −9.03 eV for Zr, in equilibrium with O₂ gas at 1000 K and 1 bar and solid ZrO₂ from the Materials Project. Under the conditions that favour it least, it costs 8.63 eV more. Where the energy is below zero, the defect would form until it had moved the Fermi level. These energies put the crystal 103 meV per atom above its competing phases of other formulas, so it is taken as level with them, which narrows the chemical potentials' range or fixes them.", "At a charge of +1 the defect can capture an electron from the conduction-band bottom, which frees 2.31 eV. Its luminescence isn't settled, since its levels aren't, so these numbers are only for information. The atoms then move, by 3.1 amu^½ Å in mass-weighted distance, and give 1.22 eV to phonons, so the emission peaks at 1.09 eV. Of that relaxation, 0.17 eV is the correction for the cell's size, mostly for the ions' polarisation beyond it. The motion and its forces are only those within the cell. By the forces that set off that motion, the phonons' mean energy is 77 meV, and so the Huang–Rhys factor is 16. That makes the band 0.72 eV wide at half its height in the cold, and 0.76 eV at 300 K. The two states' parabolas cross 0.24 eV up, which is the classical barrier to capture without light. Any error in HSE06's gap passes into these energies. This capture is at the level (+1/0), 1.36 eV above the valence-band top and 2.31 eV below the conduction-band bottom. That isn't among the levels above, since the state at a charge of 0 misses being stable by 0.05 eV where it comes nearest. In that state, one O atom nearby moves 2.5 Å, into the empty site, and then has 2 O at 1.43 to 1.46 Å.", "At a charge of +2, +1, 0, −1 and −2 at least one starting structure didn't settle, or rearranged the whole cell, and is left out. It didn't settle on every site, so a lower one may have been missed. At a charge of −2 or above, the vacancy's holes can bond the anions around it in many ways. So further starting structures brought those anions together, or moved one towards the empty site. The most promising new structures, if any, were also relaxed in r²SCAN, and count where it finds them clearly lower. A still lower one isn't ruled out."], "on_the_method": {"known_error": "This sort of defect wasn't checked systematically, but donors' levels deeper than 0.1 eV were 0.4 eV from measured ones on average, and anion vacancies' 0.6 eV; formation energies were 0.5 eV off for Schottky and Frenkel pairs, nearly all in halides, and a like calculation of neutral oxygen vacancies was 0.8 eV off."}}, "run_times": {"this_property": ["Our DFT code, r²SCAN single point (29 atoms, 49 k-points): 15 s on 4 vCPUs (Intel Xeon 6975P-C).", "Our DFT code, HSE06 single point with band energies (29 atoms, 49 k-points, bands at 4 k-points): 3.7 min on 16 vCPUs (Intel Xeon).", "Our DFT code, r²SCAN single point with band energies (29 atoms, 98 k-points, bands at 4 k-points): 41 s on 4 vCPUs (Intel Xeon).", "Our DFT code, r²SCAN DFPT Γ-point phonons, permittivity and Born charges with their ground state (29 atoms, 64 k-points, further k-points of its own for the field's response): 3.7 min on 16 vCPUs (AMD EPYC).", "pydefect, finite-size charge corrections, 54 runs: 3 to 12 s each on 4 vCPUs, summing to 4.4 min.", "Its runs, timed or not, include those on the perfect crystal, and any on an element, but not those behind its hull of competing phases."]}}